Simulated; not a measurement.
{"formula": "RuOF2", "space_group": "P2_1/c", "property": "Mössbauer parameters", "of": {"nucleus": "99Ru"}, "method": {"name": "r²SCAN", "program": "dft", "known_error": "In our tests its isomer shifts missed 11 measured ones by 0.06 mm/s on average, of a range of 1.9."}, "notes": ["The parameters are for atoms at rest. Velocities are for the γ ray of 89.4 keV. The coupling is eQVzz, for the excited level's tabulated quadrupole moment Q of +231 mb (Stone, IAEA, INDC(NDS)-0833, 2021).", "The hyperfine field rests on the calculated magnetic order, leaves out its orbital and dipolar parts, which can be as large, and isn't given as a value. In our tests on two oxides, with parallel spins, it was 0.9 and 2.9 times the measured one.", "The isomer shift is against Ru metal, from the density at the nucleus by a straight line that is fitted to the measured shifts of 11 sites. Four of those are complex ions, which we calculated in salts of our own choice. We haven't compared this nucleus's calculated couplings with measured ones.", "The gradients are those of the magnetic state, whose order, uneven filling of the orbitals or slight distortion can give a site a gradient or an asymmetry that the structure's symmetry forbids.", "The gradient at Ru depends on how its open d shell is filled, which spin–orbit coupling, left out here, can change. In our tests on four salts of Fe with nearly degenerate d orbitals, the splittings were mostly 1.6 to 3 times too large.", "The remaining notes are on the crystal's structure and ground state.", "r²SCAN can choose the wrong magnetic order, or give one to a crystal that really has none."], "caution": "The crystal's structure or ground state is in some doubt; see the notes after the results.", "values": {"sites": {"Ru": {"isomer_shift_mm_per_s": -0.38, "quadrupole_coupling_mm_per_s": 0.8, "Vzz_1e21_V_per_m2": 10.3, "asymmetry": 0.68, "Vzz_axis": "at 12° to its shortest bond (to O)", "contact_hyperfine_field_T": null}}}, "structure": {"cell": {"a": 5.285, "b": 4.674, "c": 9.688, "beta": 120.58}, "sites": [["Ru", "4e", 0.1532, 0.0146, 0.394], ["O", "4e", 0.1467, 0.2164, 0.7599], ["F", "4e", 0.1514, 0.7183, 0.0752], ["F", "4e", 0.4875, 0.7115, 0.9123]], "relaxed_in": "r²SCAN", "starting_structure": "a calculated one from the Alexandria database"}, "ground_state": {"method": "r²SCAN", "program": "dft", "energy_above_hull_meV_per_atom": 55, "magnetic_order": "antiferromagnetic"}, "notes_on_the_results": {"notes": ["At Ru the calculation gives a contact hyperfine field of size 27.8 T.", "By Löwdin's projections, Ru's d orbitals hold 6.13 electrons, and dxy + dx²−y² − (dxz + dyz)/2 − dz² is +0.37, with z along the axis of Vzz. These counts move charge from anions to cations, so they compare only between sites with like neighbours, and to about 0.03 electron. A positive imbalance makes Vzz more positive, but uneven p orbitals, which aren't counted, often outweigh it.", "The remaining notes are on the crystal's structure and ground state.", "The crystal's relaxation began in space group Pnna with 16 atoms in the primitive cell, and didn't keep that symmetry.", "Another structure of this formula, one from OQMD in space group Immm, lies 34 meV per atom below the crystal.", "Against the structure on which the magnetic orders were first compared, the lowest one's relaxation strains the crystal by up to 2.6% and shifts atoms by up to 0.19 Å.", "Without a U, the gap in r²SCAN of a compound with moments on an open d shell can be several times too narrow.", "The ground state leaves out spin–orbit coupling, which is strong on Ru, and can change or remove the moments, and with them the order and any gap."]}, "run_times": {"this_property": ["r²SCAN single point with electric field gradients (32 atoms, 96 k-points, spin-polarised): 66 s on 16 vCPUs (AMD EPYC).", "r²SCAN single point (32 atoms, 96 k-points, spin-polarised): 71 s on 16 vCPUs (AMD EPYC).", "Together these used 37 vCPU-minutes."]}}